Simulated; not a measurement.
{"formula": "Ca2Mg5Si8O22(OH)2", "space_group": "C2/m", "property": "lattice thermal conductivity", "of": {"temperature_K": 600}, "method": {"name": "the phonons' Boltzmann equation with three-phonon, four-phonon and isotope scattering, and wave-like tunnelling between branches, on forces from r²SCAN", "program": "The DFT code, phono3py 4.13 and FourPhonon 1.3, with our own scripts for the force constants", "known_error": "Our test against measurement left out runs that failed such a check."}, "notes": ["An element's sites are numbered in the order in which the structure lists them.", "Wavevectors q are in the reciprocal axes of the conventional cell. After ≡ comes the shortest equivalent one.", "The remaining notes are on the crystal's structure and ground state.", "The gap in r²SCAN is typically 20 to 30% too narrow, by our tests."], "caution": "Some of these results are doubtful; see the notes after them.", "values": {"conductivity_W_per_m_K": null}, "structure": {"cell": {"a": 9.849, "b": 18.033, "c": 5.28, "beta": 104.69}, "sites": [["Ca", "4g", 0, 0.2779, 0], ["Mg", "2c", 0, 0, 0.5], ["Mg", "4g", 0, 0.0878, 0], ["Mg", "4h", 0, 0.1764, 0.5], ["H", "4i", 0.2108, 0, 0.2658], ["Si", "8j", 0.212, 0.3285, 0.6962], ["Si", "8j", 0.2203, 0.4158, 0.2039], ["O", "4i", 0.1101, 0, 0.2154], ["O", "4i", 0.3368, 0, 0.7901], ["O", "8j", 0.1114, 0.0861, 0.7175], ["O", "8j", 0.1184, 0.1715, 0.2239], ["O", "8j", 0.1345, 0.2517, 0.7083], ["O", "8j", 0.154, 0.3653, 0.4004], ["O", "8j", 0.1566, 0.3815, 0.9109]], "relaxed_in": "r²SCAN", "starting_structure": "a measured one from the Crystallography Open Database"}, "ground_state": {"method": "r²SCAN", "program": "dft", "energy_above_hull_meV_per_atom": 0, "magnetic_order": "none"}, "notes_on_the_results": {"notes": ["The conductivity isn't settled, since the mesh of phonons is too coarse for it.", "The solution itself came to 3.58 W/(m K), as a mean over directions. That and the figures below may be far off, and count as no values. The force constants were fitted to the forces in 70 randomly displaced supercells, with Born charges found by perturbation theory with r²SCAN.", "By direction, the solution came to 2.67 W/(m K) along a, 3.08 along b and 5.25 along c, and its principal values are 2.41, 3.08 and 5.26. The lowest lies 3° from the normal to b and c.", "The heat capacity is 3.20 MJ/(m³ K). In displacements as large as classical thermal motion's, the cubic forces are 20% of the harmonic ones. The strongest bonds set that figure, which says little of a loosely held atom. Over all the modes, most of which carry little heat, the phonons' widths are on average 7.2% of their frequencies, and would be 2.1% without four-phonon scattering. Four-phonon collisions make 16% of the scattering of those that carry the heat.", "Half of the heat is carried by phonons below 90 cm⁻¹, and nine tenths below 288, in a spectrum that reaches 3836 and whose widest gap runs from 1159 to 3835. Half is carried by free paths of over 12 nm, in modes that hold 0.62% of the heat capacity. Half is carried by phonons that are faster than 3.8 km/s, and half by those that live longer than 2.6 ps. These medians follow whichever modes still carry the heat, so more scattering can raise them. Those figures are of the mean over directions. In the worst one, half of the heat is carried by modes that hold 0.20% of the heat capacity, and the carriers' velocities have a median component that way of 2.6 km/s, and their lifetimes a median of 3.8 ps. In the best, those are 0.93%, 3.1 km/s and 1.6 ps.", "By frequency, in steps of 50 cm⁻¹ from zero, the shares of the heat are 22, 35, 13, 9, 8, 4, 2, 1 and 1%, with 5% above 450. By branch, counted from the lowest at each wavevector, the first 6 carry 23, 20, 15, 6, 2 and 1%, and the other 117 together 32%.", "These are the 8 modes with the largest shares of the heat on this mesh of 126 wavevectors, each with its number of equivalent wavevectors, its frequency, speed and lifetime, and their joint share: branch 3 at q = (0, 1/3, 0), ×2, 50 cm⁻¹, 7.9 km/s, 8.8 ps, 3.5%; branch 3 at q = (0, 1/3, 1/7), ×4, 91 cm⁻¹, 7.6 km/s, 2.9 ps, 3.2%; branch 1 at q = (0, 1/3, 0), ×2, 25 cm⁻¹, 3.9 km/s, 33 ps, 3.2%; branch 1 at q = (1/3, 1/3, 0), ×4, 49 cm⁻¹, 3.1 km/s, 12 ps, 2.7%; branch 2 at q = (0, 0, 1/7), ×2, 49 cm⁻¹, 5.1 km/s, 8.2 ps, 2.5%; branch 2 at q = (1/3, 0, −1/7), ×2, 56 cm⁻¹, 4.2 km/s, 10 ps, 2.5%; branch 2 at q = (0, 1/3, 0), ×2, 32 cm⁻¹, 5.0 km/s, 15 ps, 2.5%; branch 3 at q = (0, 0, 1/7), ×2, 73 cm⁻¹, 7.4 km/s, 3.8 ps, 2.4%. The modes nearest Γ also stand for the longer waves that the mesh misses, so their shares, and those of the lowest frequencies, depend on the mesh. The four-phonon rates are sampled at random, so the lifetime and share of a mode that is scattered mostly that way can be far off.", "It would be 11% higher without four-phonon scattering, the same with one isotope of each element, and 1% lower by relaxation times, which treat every collision as resisting the flow. Tunnelling between modes gives 34% of it, or 1.2 W/(m K), which is left out of the shares of the heat above. Our own correction for the longest sound waves, which phono3py's mesh samples poorly, gives 11% of the conductivity. In grains of 100 nm, whose walls scatter every phonon, it is 3.19 W/(m K), or 89% as much. That includes 1.2 W/(m K) of tunnelling, which was calculated again with the walls' scattering added to the modes' widths. Of the heat in those grains, tunnelling aside, half is carried below 99 cm⁻¹ and nine tenths below 315, and the lowest three branches carry 51%. With tunnelling, the conductivity within such a grain is 2.36 W/(m K) along a, 2.66 along b and 4.78 along c. Tunnelling isn't calculated again for the mean values without four-phonon scattering and with one isotope of each element, but is held at 1.2 W/(m K).", "By the fitted force constants, the lowest optical mode at Γ is 84 cm⁻¹, with 45% of its kinetic energy on O (19% on O7 and 13% on O6), 27% on Si (15% on Si1 and 12% on Si2) and 25% on Ca; and the lowest mode of the waves that double the cell, at the zone-boundary point q = (1, 0, 0) ≡ (0, 1, 0), is 56 cm⁻¹, moving the atoms mostly along a, with 51% of its kinetic energy on O (15% on O5 and 13% on O6), 28% on Si (19% on Si1), 11% on Ca and 10% on Mg. A mode can be low because its atoms are heavy, so these shares needn't show which atom is held most loosely.", "At 600 K its phonons are strongly damped. Heat then also shifts their frequencies, which is left out, and can change the value by a third or more. The widths and the four-phonon share may be too high, and the conductivity too low, since the crystal has stiff bonds, with phonons up to 3836 cm⁻¹, and where such bonds swing, as in a molecular ion, this method can overstate four-phonon scattering. Hydrogen's zero-point motion is large, and its effect on the force constants is left out. In our test, r²SCAN gave LiH 1.5 times its measured conductivity, and NaH 3 times a pressed pellet's.", "A separate calculation of its harmonic spectrum, by frozen waves, found no imaginary mode at its own wavevectors."]}, "run_times": {"this_property": ["Drawing of randomly displaced supercells: 6 s on 4 vCPUs (AMD EPYC).", "r²SCAN single point, 74 runs: from 10 s (164 atoms, 2 k-points) to 97 s (205 atoms, 4 k-points) on 16 vCPUs, summing to 39 min.", "r²SCAN DFPT permittivity and Born charges with their ground state (41 atoms, 24 k-points, further k-points of its own for the field's response): 47 s on 16 vCPUs (Intel Xeon).", "phono3py and FourPhonon, phonon Boltzmann transport with three-phonon scattering and randomly sampled four-phonon processes, after a fit of force constants to given forces (41 atoms, 126 three-phonon q-points): 17 min on 16 vCPUs (AMD EPYC).", "Together these used 15 vCPU-hours."]}}